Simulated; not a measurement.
{"formula": "BaLaMnNbO6", "space_group": "P1", "property": "magnetic ordering temperature, exchange couplings and magnons", "method": {"name": "r²SCAN+U (U = 1.7 eV on Mn) fit to collinear orders' energies, with a classical Monte Carlo", "program": "The DFT code and UppASD 6.0.2", "known_error": "On oxides and fluorides with a U it was mostly too low, and came within a quarter of the measured ordering temperature for 7 of 9 in our first test but only 1 of 11 in a second, where it gave 0.1 to 2 times the measured one, and it was far too high for a ferromagnetic iodide."}, "notes": ["The couplings are from the energies of collinear orders, with the relaxed crystal held. 26 runs were made, in cells of up to 40 atoms. The k-meshes have 16 to 36 points.", "The magnons are from linear spin-wave theory without anisotropy.", "The Curie–Weiss temperature is much rougher than an ordering temperature, and can have the wrong sign where couplings compete.", "A coupling's neighbours are the number of such pairs that an atom of its first site has, on average.", "With the same couplings, quantum spins S would have mean-field and Curie–Weiss temperatures (S + 1)/S times as large as these classical ones.", "With a U the couplings and magnons may still be too strong. Classical spins order too low, which can hide that in the temperature.", "The remaining notes are on the crystal's structure and ground state.", "In our tests on oxides of divalent Mn or Ni, the gap in r²SCAN with a U was mostly too narrow, by up to 1.8 eV.", "r²SCAN+U can choose the wrong magnetic order, or give one to a crystal that really has none."], "caution": "Some of these results are doubtful; see the notes after them.", "values": {"neel_temperature_K": 8.2, "mean_field_temperature_K": 13, "curie_weiss_temperature_K": -38, "model_keeps_the_order": true, "magnon_bandwidth_meV": 2.6, "fastest_magnon_speed_km_per_s": 1.9, "slowest_magnon_speed_km_per_s": 0.62, "mean_spins_with_what_they_induce_μB": {"Mn": 5.0}, "chief_couplings": [{"pair": "Mn–Mn", "distance_Å": 5.76, "neighbours": 2, "spins": "parallel", "J_meV": -0.67}, {"pair": "Mn–Mn", "distance_Å": 5.76, "neighbours": 2, "spins": "opposed", "J_meV": -0.66}, {"pair": "Mn–Mn", "distance_Å": 5.76, "neighbours": 2, "spins": "parallel", "J_meV": -0.47}, {"pair": "Mn–Mn", "distance_Å": 5.81, "neighbours": 2, "spins": "opposed", "J_meV": -0.74}, {"pair": "Mn–Mn", "distance_Å": 5.81, "neighbours": 2, "spins": "opposed", "J_meV": -0.62}, {"pair": "Mn–Mn", "distance_Å": 5.81, "neighbours": 2, "spins": "parallel", "J_meV": -0.49}, {"pair": "Mn–Mn", "distance_Å": 8.12, "neighbours": 2, "spins": "opposed", "J_meV": -0.41}, {"pair": "Mn–Mn", "distance_Å": 8.18, "neighbours": 2, "spins": "opposed", "J_meV": -0.41}, {"pair": "Mn–Mn", "distance_Å": 8.26, "neighbours": 2, "spins": "opposed", "J_meV": -0.43}]}, "structure": {"cell": {"a": 5.767, "b": 5.76, "c": 5.759, "alpha": 90.42, "beta": 119.45, "gamma": 119.49}, "sites": [["Ba", "1a", 0, 0, 0], ["La", "1a", 0.0035, 0.5163, 0.4869], ["Mn", "1a", 0.5026, 0.2529, 0.75], ["Nb", "1a", 0.5025, 0.7498, 0.2528], ["O", "1a", 0.0226, 0.5321, 0.0577], ["O", "1a", 0.4651, 0.5467, 0.5311], ["O", "1a", 0.4629, 0.9168, 0.95], ["O", "1a", 0.4957, 0.4598, 0.0626], ["O", "1a", 0.5923, 0.0866, 0.4827], ["O", "1a", 0.984, 0.9446, 0.4821]], "relaxed_in": "r²SCAN+U (U = 1.7 eV on Mn)", "starting_structure": "a calculated one from the Alexandria database"}, "ground_state": {"method": "r²SCAN+U", "program": "dft", "energy_above_hull_meV_per_atom": 21, "magnetic_order": "antiferromagnetic"}, "notes_on_the_results": {"notes": ["They are fitted to E = −Σ J e·e over pairs of unit vectors, so a positive J favours parallel spins. There are 9 couplings, out to 8.3 Å, which take in those of longer bonds. The fit misses the energies by 0.02 meV per spin, where those energies span 6.6 meV per spin.", "All of one atom's couplings add up to: Mn +3.28 meV. In such a sum each counts as positive where it favours this order. In the model, parallel spins lie 6.5 meV per spin above this order, with the structure held.", "In the model this order is stable against every small turn, so no spiral, canting or other order lies lower.", "Couplings that oppose this order cancel 50% of those that favour it. The Monte Carlo's figure is sensitive to errors in that share.", "The remaining notes are on the crystal's structure and ground state.", "In rougher runs, whose k-points may differ, another magnetic order lies only 1.7 meV per Mn above the one that is given, and has a gap in r²SCAN+U that is about 0.4 eV narrower."]}, "run_times": {"this_property": ["r²SCAN+U single point, 26 runs (spin-polarised): from 13 s (20 atoms, 32 k-points) to 29 s (40 atoms, 3×3×3 k-mesh) on 16 vCPUs (AMD EPYC), summing to 7.4 min.", "UppASD, classical Heisenberg Monte Carlo temperature scan with the model's ground state and spin waves (2 spins and 18 couplings per cell, supercells of some thousands of spins): 21 s on 16 vCPUs (AMD EPYC).", "Together these used 2.1 vCPU-hours."]}}